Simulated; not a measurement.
{"formula": "BaCuP", "space_group": "P-6m2", "property": "Bader charges", "method": {"name": "r²SCAN, with Bader's analysis of the density", "program": "our DFT code", "known_error": "In our tests on over 100 crystals, our DFT code's and VASP's mean charges of an element differed by 0.01 e in the median, and by about 0.3 e at most, in perchlorates, where our DFT code's match a calculation with all the electrons."}, "notes": ["A Bader charge is not an oxidation state: in a salt it's usually smaller, and in an alloy it also counts how the atoms share the space.", "Our own script averages the atoms' charges, and gives any maximum of the density on a bond between two like atoms of a non-metal or metalloid to those atoms."], "caution": "The crystal's structure or ground state is in some doubt; see the notes after the results.", "values": {"mean_charges_e": {"Ba": 1.29, "Cu": -0.02, "P": -1.28}, "mean_basin_volumes_Å3": {"Ba": 26.0, "Cu": 17.2, "P": 26.5}}, "structure": {"cell": {"a": 4.176, "c": 4.614}, "sites": [["Ba", "1a", 0, 0, 0], ["Cu", "1d", "1/3", "2/3", 0.5], ["P", "1f", "2/3", "1/3", 0.5]], "relaxed_in": "r²SCAN", "starting_structure": "a calculated one from the Open Quantum Materials Database"}, "ground_state": {"method": "r²SCAN", "program": "our DFT code", "energy_above_hull_meV_per_atom": 0, "magnetic_order": "none"}, "notes_on_the_results": {"notes": ["The remaining notes are on the crystal's structure and ground state.", "In r²SCAN, a gap as narrow as this crystal's is often half the real one, or less."]}, "run_times": {"this_property": ["Our DFT code, r²SCAN single point with Bader charges (3 atoms, 648 k-points): 8 s on 4 vCPUs (AMD EPYC)."]}}